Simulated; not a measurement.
{"formula": "Tl3SmSb2Se6", "space_group": "C2/m", "property": "refractive index and optical absorption", "method": {"name": "r²SCAN+rVV10 by independent particles, moved to HSE06's gap, without excitons, local fields, phonons or spin–orbit coupling", "program": "our DFT code", "known_error": "We have no test with 4f electrons held in the core, and in our tests on 54 other crystals with direct gaps over 1.2 eV, it missed the refractive index measured below the gap by 3% on average."}, "notes": ["If p, d or f levels of Tl and Sb form a band edge, spin–orbit coupling mixes them, which can brighten a weak or forbidden transition, though not one that parity forbids, and can shrink the spread between polarisations. The 4f electrons of Sm are held in the core, so every transition from or to them is missing, and the real crystal can absorb light below these onsets.", "The onsets share the error of HSE06's gap. In our tests on 56 compounds of Tl, Pb or Bi, HSE06 without spin–orbit coupling missed the measured gap by 0.5 eV on average, and was usually too wide.", "Coordinates of k are in the reciprocal axes of the conventional cell.", "The remaining notes are on the crystal's structure and ground state.", "Sm is calculated as trivalent, with its 4f electrons held in the core, so their moment and levels are left out. Its PAW file is pslibrary's, regenerated with an added f projector that was set by agreement with VASP.", "Sm's empty 4f level may really lie below the conduction band, and narrow the gap.", "Without spin–orbit coupling, a narrow gap in r²SCAN+rVV10 of a compound of Sb, Te, Hg or Tl can be too wide as well as too narrow.", "With spin–orbit coupling a gap in r²SCAN+rVV10 is usually too narrow, so it needn't be nearer the real one than the gap without.", "The ground state's values with spin–orbit coupling are our DFT code's without it, plus the changes that VASP finds in r²SCAN, since our DFT code can't add it with our PAW files that hold 4f electrons in the core."], "caution": "Some of these results are doubtful; see the notes after them.", "structure": {"cell": {"a": 7.254, "b": 12.558, "c": 7.942, "beta": 107.7}, "sites": [["Tl", "2a", 0, 0, 0], ["Tl", "4g", 0, 0.3362, 0], ["Sm", "2d", 0, 0.5, 0.5], ["Sb", "4h", 0, 0.1665, 0.5], ["Se", "4i", 0.2315, 0, 0.7084], ["Se", "8j", 0.2397, 0.3314, 0.7123]], "relaxed_in": "r²SCAN+rVV10", "starting_structure": "a calculated one from the Alexandria database"}, "values": {"refractive_index_at_long_wavelengths": 3.72, "electronic_permittivity": 13.8, "refractive_index_at_589_nm": 5.02, "refractive_index_at_589_nm_by_polarisation": {"at 44° from a": 4.95, "along b": 5.04, "at 26° from c": 5.08}, "birefringence_at_long_wavelengths": 0.061, "birefringence_at_589_nm": 0.135, "abbe_number": null, "onset_of_direct_absorption_at_1_per_μm_eV": 1.57, "onset_above_band_gap_eV": 0.46, "onset_of_direct_absorption_at_10_per_μm_eV": 1.87, "direct_absorption_at_589_nm_per_μm": 20, "efficiency_of_an_ideal_solar_cell_0.5_μm_thick_by_direct_absorption_percent": 21.2}, "ground_state": {"method": "r²SCAN+rVV10", "program": "our DFT code", "energy_above_hull_meV_per_atom": 6, "magnetic_order_without_4f_moments": "none"}, "notes_on_the_results": {"notes": ["Every transition is moved up by 0.26 eV, which makes the least direct gap 1.33 eV, as in HSE06. The band gap in HSE06 is 1.11 eV, and without phonons nothing is absorbed between the two.", "The transition across r²SCAN+rVV10's least direct gap, at the zone-boundary point k = (0, 1, 0), is forbidden or nearly so: its Kane energy 2|p|²/m is under 0.01 eV. The first transition at that point whose mean Kane energy is 1 eV or more lies 0.06 eV higher.", "Some polarisation reaches 1 per μm at 1.44 eV, and at 1.61 eV all of them do, a spread of 0.17 eV. The first polarisation lies at 3° from a and the last along b, 90° apart.", "Up to 8 eV, the mean ε₂, smoothed by 0.1 eV, has a peak of 24 at 3.1 eV.", "Light of 589 nm lies above the direct gap, so the index there is the real part of a complex one, which we haven't tested and which can change fast with the wavelength. The mean index rises by 0.1413 from 656 to 486 nm, for an Abbe number of 28.6, which doesn't count, since the crystal absorbs at or near those wavelengths.", "Sunlight (AM1.5G) offers 44.0 mA/cm² above the band gap of 1.11 eV, of which a film 500 nm thick on a mirror, with no reflection at its front, absorbs 28.6 by direct transitions. With only the radiative loss of a perfect absorber with that gap, a film's efficiency would be 21.2%.", "Spin–orbit coupling, which is left out, narrows the least direct gap by an estimated 0.14 eV, and may move the onsets by as much.", "The remaining notes are on the crystal's structure and ground state.", "The ground state's band edges weren't searched for again with spin–orbit coupling, so its gap with that may be too wide."]}, "run_times": {"this_property": ["Our DFT code, HSE06 single point with band energies (12 atoms, 45 k-points, bands at 6 k-points): 8.2 min on 16 vCPUs (Intel Xeon).", "Our DFT code, r²SCAN+rVV10 single point with independent-particle optics (12 atoms, 60 k-points, 30-point k-mesh for the optics, 155 bands, k·p interpolation between the k-points): 92 s on 4 vCPUs (Intel Xeon).", "Our DFT code, r²SCAN+rVV10 single point with independent-particle optics (12 atoms, 60 k-points, 1 k-point for the optics, 25 empty bands): 43 s on 4 vCPUs (Intel Xeon).", "Together these used 2.3 vCPU-hours."]}}